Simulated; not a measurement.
{"formula": "LiUI6", "space_group": "P-31m", "property": "magnetic ground state among collinear orders", "method": {"name": "r²SCAN+rVV10", "program": "dft", "known_error": "On compounds of Ce, Yb and the actinides in our tests, it told rightly whether a magnet has a net moment or is an antiferromagnet in 29 of 41, and gave moments to 30 of 43 that have no magnetic order. Its competing phases and elements may have used any of our builds. Put on one zero, their energies agreed within 0.13 meV per atom in nine of ten, but about one magnetic run in fifty ended in another state."}, "notes": ["The moments are spins alone, and a site's is that within a sphere whose radius is about 0.4 of its atom's shortest bond.", "The values with spin–orbit coupling rest on a further run, with no atom moved and the spins started along c. All the others leave it out. A small change in an actinide's spin doesn't show that the coupling matters little.", "A partly filled 5f shell has several states in r²SCAN, and a calculation can end in one that is up to 0.1 eV per atom above the lowest, with another gap and another ranking of the magnetic orders.", "The moments on uranium are the spins alone, without the orbital moment, which opposes the spin and is usually as large or larger. The real moments on uranium, and their order, may be quite different, or they may vanish.", "r²SCAN puts the filled 5f levels of uranium too high and the empty ones too low, so the real gap may be much wider than r²SCAN's, as it was by 1.5 to 2 eV in our tests of three dioxides."], "caution": "Some of these results are doubtful; see the notes after them.", "structure": {"cell": {"a": 7.243, "c": 7.032}, "sites": [["Li", "1a", 0, 0, 0], ["U", "1b", 0, 0, 0.5], ["I", "6k", 0.325, 0, 0.2532]], "relaxed_in": "r²SCAN+rVV10", "starting_structure": "a calculated one from the Alexandria database"}, "values": {"magnetic_order": "antiferromagnetic", "kind_of_order_is_decided_in_this_method": true, "net_moment_μB_per_formula_unit": 0.0, "site_moments_μB": {"U": [1.43, -1.43], "I": [0.06, -0.06]}, "with_spin_orbit": {"sizes_of_spin_moments_μB": {"U": 1.29}}, "without_it_on_the_same_k_points": {"sizes_of_spin_moments_μB": {"U": 1.43}}, "list_of_orders": [{"order": "the ground state's order (spins opposed in all of the U–U pairs at 7.03 Å and 2/3 at 7.24 Å)", "energy_meV_per_magnetic_atom": -3.6}, {"order": "spins opposed in all of the U–U pairs at 7.03 Å and none at 7.24 Å", "energy_meV_per_magnetic_atom": -3.3}, {"order": "spins opposed in none of the U–U pairs at 7.03 Å and 2/3 at 7.24 Å", "energy_meV_per_magnetic_atom": -2.9}, {"order": "parallel spins", "energy_meV_per_magnetic_atom": 0}]}, "ground_state": {"method": "r²SCAN+rVV10", "program": "dft", "energy_above_hull_meV_per_atom": 0}, "notes_on_the_results": {"notes": ["By their coarse meshes of k-points, the list's energies can be several meV off.", "The crystal's relaxation began in space group C2/m with 8 atoms in the primitive cell, and ended within 0.03 Å of the higher symmetry of space group P-31m.", "Spins are opposed in all of the U–U pairs at 7.03 Å and in 2/3 at 7.24 Å. The spins form alternating (011) layers, 4.7 Å apart. With its spins parallel, the net moment is 1.00 μB per formula unit, which counts the spin outside the spheres too.", "This is the lowest state found from nine collinear starts. The list's distances and energies, per U, are from rougher runs with fewer k-points, on the structure relaxed from parallel spins. With the two compared states relaxed and with the full k-points, this state lies 3.6 meV per U below parallel spins. The list leaves out the state without moments, which lies at +703."]}}